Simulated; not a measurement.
{"formula": "CaPb3Cl4F4", "space_group": "P4mm", "property": "effective masses", "method": {"name": "r²SCAN without spin–orbit coupling or phonons, as the bare bands' conductivity masses, averaged over each edge's carriers at 300 K", "program": "The DFT code and BoltzTraP2 26.3.1", "known_error": "Without spin–orbit coupling, masses in compounds of Tl, Pb, Bi, Po or At can be far off, and in our tests on two lead chalcogenides were about four times the measured ones or more."}, "notes": ["A carrier's mass is the harmonic mean over directions.", "The distance to the next band is the least at one k-point, among the states within 0.1 eV of the edge.", "Spin–orbit coupling on its heavy atoms can change the masses markedly.", "Values are capped at 50 mₑ. A heavier mass is only rough, and the interpolation's noise can make it far too light.", "Coordinates of k are in the reciprocal axes of the conventional cell.", "The remaining notes are on the crystal's structure and ground state.", "Without spin–orbit coupling, the gap in r²SCAN of a halide of Tl or Pb is typically about 10% too narrow.", "With spin–orbit coupling a gap in r²SCAN is usually too narrow, so it needn't be nearer the real one than the gap without."], "values": {"electron_mass_mₑ": 0.54, "electron_masses_by_direction_mₑ": {"in the ab plane": 0.54, "along c": 0.55}, "electron_density_of_states_mass_mₑ": 0.53, "effective_density_of_conduction_states_at_300_K_per_cm3": 9.6e+18, "conduction_bottom_at": "Γ", "distance_to_the_next_conduction_band_eV": 0.7, "hole_mass_mₑ": 1.3, "hole_masses_by_direction_mₑ": {"in the ab plane": 0.85, "along c": "over 50"}, "hole_density_of_states_mass_mₑ": 4.3, "effective_density_of_valence_states_at_300_K_per_cm3": 2.2e+20, "valence_top_at": "near k = (0.43, 0, 0.5)", "distance_to_the_next_valence_band_eV": 0.03}, "structure": {"cell": {"a": 4.056, "c": 14.319}, "sites": [["Ca", "1a", 0, 0, 0], ["Pb", "1a", 0, 0, 0.4987], ["Pb", "1b", 0.5, 0.5, 0.1925], ["Pb", "1b", 0.5, 0.5, 0.7093], ["Cl", "1a", 0, 0, 0.2663], ["Cl", "1a", 0, 0, 0.7854], ["Cl", "1b", 0.5, 0.5, 0.4213], ["Cl", "1b", 0.5, 0.5, 0.9257], ["F", "2c", 0.5, 0, 0.0868], ["F", "2c", 0.5, 0, 0.6029]], "relaxed_in": "r²SCAN", "starting_structure": "a calculated one, made by putting other elements into a structure from the Materials Project or the Crystallography Open Database and relaxing it with the learned potential PET-OMat"}, "ground_state": {"method": "r²SCAN", "program": "dft", "energy_above_hull_meV_per_atom": 30, "magnetic_order": "none"}, "notes_on_the_results": {"notes": ["Holes, whose edge lies at a point near k = (0.43, 0, 0.5): 0.85 mₑ in the ab plane and over 140 along c, with a harmonic mean of 1.27. Their density-of-states mass, with all bands and valleys, is 4.29 mₑ. At the edge's own wavevector, the next band lies 0.16 eV lower. Among the states within 0.1 eV of the edge, that vertical distance falls to about 0.03 eV."]}, "run_times": {"this_property": ["r²SCAN single point with band energies, 3 runs (12 atoms, 36 k-points): from 9 s (bands at 1 k-point) to 17 s (bands at 25 k-points) on 4 vCPUs (Intel Xeon), summing to 43 s.", "r²SCAN single point with band energies, 4 runs (12 atoms, 36 k-points): from 8 s (bands at 130 k-points) to 16 s (bands at 320 k-points) on 16 vCPUs, summing to 49 s.", "BoltzTraP2, band interpolation and Boltzmann transport (12 atoms, 4 bands, 399 irreducible k-points): 7 s on 4 vCPUs (AMD EPYC).", "Together these used 16 vCPU-minutes."]}}